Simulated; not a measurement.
{"formula": "RbSn3Cl7", "space_group": "C2/m", "property": "refractive index and optical absorption", "method": {"name": "r²SCAN+rVV10 by independent particles, moved to HSE06's gap, without excitons, local fields, phonons or spin–orbit coupling", "program": "dft", "known_error": "In our tests on 54 crystals with direct gaps over 1.2 eV, it missed the refractive index measured below the gap by 3% on average, while Abbe numbers were about a quarter too high, and absorption near the edge was often only half the measured."}, "notes": ["The onsets share the error of HSE06's gap. In our tests on 31 oxides and halides of Zn, Cd, Ga, In, Ge, Sn or Sb, HSE06's gap was nearly always narrower than the measured one, by 0.55 eV on average.", "Coordinates of k are in the reciprocal axes of the conventional cell.", "The remaining notes are on the crystal's structure and ground state.", "The gap of a halide in r²SCAN+rVV10 is typically 25 to 35% too narrow, by our tests."], "caution": "Some of these results are doubtful; see the notes after them.", "structure": {"cell": {"a": 8.908, "b": 10.406, "c": 6.981, "beta": 106.25}, "sites": [["Rb", "2a", 0, 0, 0], ["Sn", "2b", 0, 0.5, 0], ["Sn", "4h", 0, 0.2703, 0.5], ["Cl", "2c", 0, 0, 0.5], ["Cl", "4i", 0.3464, 0, 0.2988], ["Cl", "8j", 0.18, 0.2955, 0.2201]], "relaxed_in": "r²SCAN+rVV10", "starting_structure": "a calculated one from the Alexandria database"}, "values": {"refractive_index_at_long_wavelengths": 2.16, "electronic_permittivity": 4.65, "refractive_index_at_589_nm": 2.28, "refractive_index_at_589_nm_by_polarisation": {"at 25° from c": 2.19, "at 41° from a": 2.27, "along b": 2.38}, "birefringence_at_long_wavelengths": 0.136, "birefringence_at_589_nm": 0.189, "abbe_number": 12, "onset_of_direct_absorption_at_1_per_μm_eV": 3.41, "onset_above_band_gap_eV": 0.29, "onset_of_direct_absorption_at_10_per_μm_eV": 3.54, "direct_absorption_at_589_nm_per_μm": 0, "efficiency_of_an_ideal_solar_cell_0.5_μm_thick_by_direct_absorption_percent": 1.5}, "ground_state": {"method": "r²SCAN+rVV10", "program": "dft", "energy_above_hull_meV_per_atom": 79, "magnetic_order": "none"}, "notes_on_the_results": {"notes": ["Every transition is moved up by 0.55 eV, which makes the least direct gap 3.40 eV, as in HSE06. The band gap in HSE06 is 3.11 eV, and without phonons nothing is absorbed between the two.", "The transition across r²SCAN+rVV10's least direct gap, at the zone-boundary point k = (0.5, 0.5, 0), is allowed: its Kane energy 2|p|²/m is 1.19 eV, as a mean over polarisations.", "Some polarisation reaches 1 per μm at 3.40 eV, and at 3.56 eV all of them do, a spread of 0.16 eV. The first polarisation lies along b and the last at 32° from c, 90° apart.", "Up to 10 eV, the mean ε₂, smoothed by 0.1 eV, has peaks of 3.6 at 3.7 eV, 5.8 at 4.9 eV and 7.0 at 5.9 eV.", "Sunlight (AM1.5G) offers 1.3 mA/cm² above the band gap of 3.11 eV, of which a film 500 nm thick on a mirror, with no reflection at its front, absorbs 0.6 by direct transitions. With only the radiative loss of a perfect absorber with that gap, a film's efficiency would be 1.5%.", "Spin–orbit coupling, which is left out, narrows the least direct gap by 0.06 eV, and may move the onsets by as much."]}, "run_times": {"this_property": ["HSE06 single point with band energies (11 atoms, 45 k-points, bands at 9 k-points): 27 s on 16 vCPUs (Intel Xeon).", "r²SCAN+rVV10 single point with independent-particle optics (11 atoms, 60 k-points, 106 bands, k·p interpolation between the k-points): 73 s on 4 vCPUs (Intel Xeon).", "r²SCAN+rVV10 single point with independent-particle optics (11 atoms, 60 k-points, 1 k-point for the optics, 24 empty bands): 34 s on 4 vCPUs (Intel Xeon).", "Together these used 14 vCPU-minutes."]}}